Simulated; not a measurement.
{"formula": "SrTa2Nb2O6", "space_group": "P4/mmm", "property": "relaxed structure and formation energy", "method": {"name": "r²SCAN", "program": "dft", "known_error": "On oxides and halides in our tests, it missed measured formation enthalpies by 0.07 eV per atom and volumes by 1% on average. Its competing phases and elements may have used any of our builds. Put on one zero, their energies agreed within 0.13 meV per atom in nine of ten, but about one magnetic run in fifty ended in another state."}, "notes": ["A learned potential took the relaxation's first steps, and DFT finished it. No distortion of lower symmetry was looked for, except any that an order of spins or orbitals brings, so the crystal may be unstable against one.", "The values with spin–orbit coupling rest on a further run, with no atom moved. All the others leave it out.", "The hull is built from a list of measured and predicted phases of these elements, in the same method. Most of those were relaxed by a learned potential and then loosely by DFT, which in a few left the potential's cell as it was.", "In our tests the cohesive energies of 22 transition metals missed by 0.4 eV per atom on average, and a compound carries its elements' errors in proportion.", "The states at the Fermi level are averaged over about 0.1 eV.", "A label such as O1 counts that element's sites, in the structure's order.", "The formation energy is relative to fcc Sr (ferromagnetic in r²SCAN, unlike the real metal; the moments lower that metal by about 8 meV per Sr atom), bcc Ta, bcc Nb and O₂ molecules.", "Our list of phases has no other structure of this formula, so none was compared."], "structure": {"cell": {"a": 4.161, "c": 8.077}, "sites": [["Sr", "1a", 0, 0, 0], ["Ta", "2h", 0.5, 0.5, 0.2514], ["Nb", "2e", 0, 0.5, 0.5], ["O", "1b", 0, 0, 0.5], ["O", "1c", 0.5, 0.5, 0], ["O", "4i", 0, 0.5, 0.2332]], "relaxed_in": "r²SCAN", "before_relaxation": {"source": "a calculated one, made by putting other elements into a structure from the Materials Project or the Crystallography Open Database and relaxing it with the learned potential PET-OMat", "space_group": "P4/mmm", "cell": {"a": 4.195, "c": 8.177}, "sites": [["Sr", "1a", 0, 0, 0], ["Ta", "2h", 0.5, 0.5, 0.2492], ["Nb", "2e", 0, 0.5, 0.5], ["O", "1b", 0, 0, 0.5], ["O", "1c", 0.5, 0.5, 0], ["O", "4i", 0, 0.5, 0.2325]]}}, "values": {"formation_energy_eV_per_atom": -2.659, "energy_above_hull_meV_per_atom": 37, "cohesive_energy_eV_per_atom": 6.99, "band_gap_eV": 0.0, "states_at_fermi_level_per_eV_per_atom": 0.17, "unenhanced_sommerfeld_coefficient_mJ_per_K2_per_mol_of_atoms": 0.41, "density_g_per_cm3": 8.68, "volume_Å3_per_atom": 12.71, "magnetic_order": "none", "formation_energy_with_spin_orbit_eV_per_atom": -2.659, "band_gap_with_spin_orbit_eV": 0.0, "states_at_fermi_level_with_spin_orbit_per_eV_per_atom": 0.17, "dimensions_of_bonding": 3, "is_polar": false, "nearest_neighbours_Å": {"Ta–O": 2.03, "Nb–O": 2.08, "Sr–O": 2.81}, "neighbours": {"Sr": "12 O (8 at 2.81 and 4 at 2.94 Å) [SrO₁₂ cuboctahedron]", "Ta": "5 O (1 at 2.03 and 4 at 2.09 Å) and 4 Nb at 2.89 Å [TaO₅ square pyramid]", "Nb": "4 O (2 at 2.08 and 2 at 2.15 Å), 4 Ta at 2.89 Å and 4 Nb at 2.94 Å", "O1": "4 Nb at 2.08 Å", "O2": "2 Ta at 2.03 Å (180° apart) and 4 Sr at 2.94 Å", "O3": "2 Ta at 2.09 Å, 1 Nb at 2.15 Å and 2 Sr at 2.81 Å"}, "shortest_distances_of_other_pairs_Å": {"Sr–Ta": 3.58}, "lowest_mixture_of_other_formulas": [{"formula": "SrTa2O6", "space_group": "Pnma", "share_of_atoms": 0.818, "formation_energy_eV_per_atom": -3.296, "structure_is_from": "the Materials Project"}, {"formula": "Nb", "share_of_atoms": 0.182}], "energy_above_that_mixture_meV_per_atom": 37}, "notes_on_the_results": {"notes": ["Through its 12 O, Sr shares faces with 4 Sr and 8 Ta, and corners with 4 Sr and 8 Nb. Through its 5 O, Ta shares faces with 4 Sr, and corners with 5 Ta (Ta–O–Ta 172 to 180°) and 4 Nb. Through its 4 O, Nb shares corners with 4 Sr, 4 Ta and 6 Nb (Nb–O–Nb 90 to 180°).", "No lower state came from starting with parallel or opposed spins."]}, "run_times": {"relaxation_and_ground_state": ["r²SCAN single point, 10 runs: from 4 s (11 atoms, 128 k-points, light settings) to 12 s (22 atoms, 64 k-points, spin-polarised, light settings) on 4 vCPUs, summing to 75 s.", "r²SCAN relaxation (11 atoms, 294 k-points, 5 steps): 27 s on 4 vCPUs (AMD EPYC 7R43).", "r²SCAN single point with band energies (11 atoms, 300 k-points, bands at 160 k-points): 17 s on 4 vCPUs (Intel Xeon 6975P-C).", "r²SCAN single point with density of states (11 atoms, 128 k-points, 1,024-point k-mesh for the density of states): 14 s on 4 vCPUs (Intel Xeon 6975P-C).", "r²SCAN+SOC single point with density of states (11 atoms, 128 k-points, 1,024-point k-mesh for the density of states): 16 s on 16 vCPUs (Intel Xeon).", "Together these used 13 vCPU-minutes."]}}